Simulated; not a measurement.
{"formula": "Ca2Ge", "space_group": "Pnma", "property": "relaxed structure and formation energy", "method": {"name": "r²SCAN", "program": "dft", "known_error": "On alloys and other crystals with few anions or none in our tests, it missed measured formation enthalpies by 0.05 eV per atom and volumes by 1.5% on average."}, "notes": ["A learned potential took the relaxation's first steps, and DFT finished it. No distortion of lower symmetry was looked for, except any that an order of spins or orbitals brings, so the crystal may be unstable against one.", "The hull is built from a list of measured and predicted phases of these elements, in the same method. Most of those were relaxed by a learned potential and then loosely by DFT, which in a few left the potential's cell as it was.", "A label such as Ca1 counts that element's sites, in the structure's order.", "The formation energy is relative to fcc Ca and diamond Ge."], "caution": "Some of these results are doubtful; see the notes after them.", "values": {"formation_energy_eV_per_atom": -0.724, "energy_above_hull_meV_per_atom": 0, "cohesive_energy_eV_per_atom": 3.41, "band_gap_eV": 0.6, "gap_is_direct": true, "least_direct_gap_eV": 0.6, "density_g_per_cm3": 3.04, "volume_Å3_per_atom": 27.78, "magnetic_order": "none", "dimensions_of_bonding": 3, "is_polar": false, "nearest_neighbours_Å": {"Ca–Ge": 2.99}, "neighbours": {"Ca1": "5 Ge (1 at 3.10, 2 at 3.26 and 2 at 3.58 Å) and 6 Ca at 3.54 to 3.74 Å", "Ca2": "4 Ge (3 at 2.99 and 1 at 3.07 Å) and 8 Ca at 3.54 to 3.74 Å", "Ge": "9 Ca at 2.99 to 3.58 Å"}, "lowest_mixture_of_other_formulas": [{"formula": "Ca5Ge3", "space_group": "I4/mcm", "share_of_atoms": 0.889, "formation_energy_eV_per_atom": -0.731, "structure_is_from": "the Materials Project"}, {"formula": "Ca", "share_of_atoms": 0.111}], "energy_above_that_mixture_meV_per_atom": -74}, "measured": ["Measured on Ca2Ge (P63mc): volume 31.39 Å³/atom (diffraction)."], "structure": {"cell": {"a": 7.654, "b": 4.832, "c": 9.015}, "sites": [["Ca", "4c", 0.0188, 0.25, 0.1768], ["Ca", "4c", 0.1531, 0.25, 0.5757], ["Ge", "4c", 0.2536, 0.25, 0.8965]], "relaxed_in": "r²SCAN", "before_relaxation": {"source": "a calculated one from the Materials Project", "space_group": "Pnma", "cell": {"a": 7.649, "b": 4.851, "c": 9.014}, "sites": [["Ca", "4c", 0.0182, 0.25, 0.1783], ["Ca", "4c", 0.1544, 0.25, 0.5762], ["Ge", "4c", 0.2535, 0.25, 0.8978]]}}, "notes_on_the_results": {"notes": ["With a gap as narrow as this crystal's, r²SCAN can put the wrong valley lowest, as it does in Ge.", "Another structure of this formula, one from the Materials Project in space group Fm-3m, lies 1 meV per atom below the crystal, which counts as a tie, and its volume is about 11% larger.", "The relaxed crystal is itself among the listed phases, one from the Materials Project, and the Materials Project or the COD lists a sample in its space group.", "No moments survive from a start with parallel spins.", "The band gap is direct, at Γ.", "At its size, the gap in r²SCAN is typically 20 to 40% too narrow, by our tests, and can be under half the real one."]}, "run_times": {"relaxation_and_ground_state": ["r²SCAN single point, 2 runs (12 atoms): 10 s (120 k-points) and 28 s (45 k-points, spin-polarised) on 4 vCPUs (AMD EPYC).", "r²SCAN relaxation (12 atoms, 60 k-points, 6 steps): 22 s on 16 vCPUs (AMD EPYC).", "r²SCAN single point with band energies (12 atoms, 72 k-points, bands at 87 k-points): 11 s on 16 vCPUs (Intel Xeon).", "r²SCAN single point with band energies (12 atoms, 72 k-points, bands at 4 k-points): 15 s on 4 vCPUs (Intel Xeon).", "Together these used 12 vCPU-minutes."]}}